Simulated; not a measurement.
{"formula": "CaMg8Zn4", "space_group": "I4/mmm", "property": "optical response and colour of a metal", "method": {"name": "r²SCAN", "program": "dft", "known_error": "In our tests on 21 metals, its reflectance near 633 nm missed the measured one by 4 percentage points in the median, but by 19 to 28 in copper, TiN and AuAl₂, and in an earlier test by 38 in VN."}, "notes": ["The spectrum is that of independent particles, without local fields or spin–orbit coupling. The free electrons' damping isn't calculated, but taken as 0.1 eV. The transitions between bands are smeared by 0.1 eV, and their lifetimes, which would smooth peaks and dips, are left out.", "A reflectance is a flat surface's at normal incidence, and the colour is that of its mirror reflection in daylight. They and ε are means over polarisations. The film is free-standing and has that mean ε, and the sunlight is AM1.5G. The sphere is far smaller than the wavelength, and a value for a range is a mean over photon energy.", "The lowest plasmon is taken as the first energy at which ε₁ rises through zero with an ε₂ under 2, or under 5 if that zero is sharp. The strongest peak of energy loss can lie far higher. Over 8 eV ε₁ often grazes zero, so the plasmon can be many eV wide, and another zero could have counted. Its energy hasn't been tested against measurement."], "structure": {"cell": {"a": 9.781, "c": 5.494}, "sites": [["Ca", "2a", 0, 0, 0], ["Mg", "8i", 0.347, 0, 0], ["Mg", "8j", 0.2848, 0.5, 0], ["Zn", "8f", 0.25, 0.25, 0.25]], "relaxed_in": "r²SCAN", "starting_structure": "a calculated one from the Alexandria database"}, "values": {"unscreened_plasma_energy_of_free_electrons_eV": 5.33, "least_unscreened_plasma_energy_over_polarisations_eV": 4.9, "polarisation_of_plasmon_and_onset": "along c", "lowest_plasmon_eV": 11.36, "interband_onset_eV": null, "reflectance_percent": {"450 nm": 80, "550 nm": 80, "633 nm": 80, "650 nm": 79}, "permittivity_at_633_nm": {"ε1": -25, "ε2": 21}, "interband_ε2": {"0.5 eV": 145, "0.75 eV": 66, "1 eV": 54, "1.25 eV": 44, "1.5 eV": 34, "2 eV": 19, "3 eV": 6.6, "5 eV": 1.7}, "plasmonic_quality_−ε1/ε2_at_633_nm": 1.2, "colour_CIELAB": {"L*": 92, "a*": 0, "b*": 0, "C*": 0}, "sunlight_absorbed_by_an_opaque_piece_percent": 20, "daylight_through_a_10_nm_film_percent": 19, "width_of_hyperbolic_range_eV": 0.0, "absorption_of_a_small_sphere_in_water_um2_per_um3": {"400 to 700 nm": 9.2, "700 to 1350 nm": 2.4}, "mean_interband_ε2_from_800_to_2500_nm": 61}, "ground_state": {"method": "r²SCAN", "program": "dft", "energy_above_hull_meV_per_atom": 1, "magnetic_order": "none"}, "notes_on_the_results": {"notes": ["The free electrons' plasma energy is 5.33 eV (4.9 across c and 6.1 along c). The plasmon is given for light polarised along c, where the crystal conducts best. With the transitions between bands, the lowest plasmon lies at 11.36 eV, where that polarisation's ε₁ rises through zero and ε₂, with the free electrons' part, is 0.20.", "For light polarised along c, the ε₂ of the transitions between bands is already over 1 at 0.3 eV, the lowest energy that is looked at, so no onset is given. A clear window, in which it stays under 1 just above the plasmon, is looked for only where the plasmon lies under 5 eV.", "At 633 nm, depending on the polarisation, it reflects 78% across c and 83% along c, a contrast of 4 points by the unrounded values.", "The absorption of a small sphere of it in water has no strong, clear peak between 0.5 and 5 eV, but rises to 243 μm² per μm³ by 5 eV. The sphere's plasmon needs ε₁ near −3.5 and a small ε₂."]}, "run_times": {"this_property": ["r²SCAN single point with independent-particle optics (13 atoms, 256 k-points, 81 empty bands, k·p interpolation between the k-points): 24 min on 4 vCPUs (AMD EPYC)."]}}